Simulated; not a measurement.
{"formula": "Ba2Ag4In3Sn", "space_group": "P-4m2", "property": "surface energy and work function", "of": {"face": "(1 0 0)", "terminations": ["BaAg2In2, with BaAg2InSn at 2.43 Å beneath it as cut", "BaAg2InSn, with BaAg2In2 at 2.43 Å beneath it as cut"]}, "method": {"name": "r²SCAN on a slab", "program": "dft", "known_error": "In our r²SCAN tests, work functions were 0.2 eV too low on average and up to 0.7 (37 faces of 16 crystals), and five elements' mean surface energies within 21% of measurement; compounds' are untested."}, "notes": ["The surface stress is rough: in our test on one face of a metal, it went from 0.8 to 1.9 N/m with the mesh and the thickness.", "The cut breaks 10.8 Ba–Ag (3.69 to 3.73 Å), 9.0 Ba–In (3.74 to 3.77 Å), 5.4 Ag–In (2.79 to 2.87 Å), 3.6 Ag–Ag (3.44 Å), 3.6 In–Sn (3.44 Å), 1.8 Ag–Sn (2.87 Å) and 1.8 Ba–Sn (3.77 Å) bonds per nm², for the two new faces together.", "The slab's two sides differ, so its energy and stress are their means, and any pair of numbers is in the order of the terminations.", "The slab is bare and stoichiometric. A learned potential (PET-OMat) chose its cut and starting positions, from which r²SCAN relaxed it, with its middle held. A reconstruction may have been missed, and no other thickness was tried.", "The values leave out spin–orbit coupling."], "values": {"mean_surface_energy_J_per_m2": 0.69, "work_function_eV": [3.53, 3.52], "mean_tensile_surface_stress_averaged_over_directions_N_per_m": 0.8, "outer_atoms_move_out_from_slab_middle_A": [{"Ba": -0.04, "Ag": -0.15, "In": {"least": -0.01, "greatest": 0.23}}, {"Ba": 0.02, "Ag": {"least": -0.22, "greatest": -0.09}, "In": 0.13, "Sn": -0.02}]}, "structure": {"cell": {"a": 4.862, "c": 11.427}, "sites": [["Ba", "2g", 0, 0.5, 0.2479], ["Ag", "1a", 0, 0, 0], ["Ag", "1b", 0.5, 0.5, 0], ["Ag", "2g", 0, 0.5, 0.6341], ["In", "1c", 0.5, 0.5, 0.5], ["In", "2g", 0, 0.5, 0.8804], ["Sn", "1d", 0, 0, 0.5]], "relaxed_in": "r²SCAN", "starting_structure": "a calculated one from the Alexandria database", "slab": {"atoms": 30, "thickness_A": 14.6, "surface_cell": {"a": 4.86, "b": 11.43, "gamma": 90.0}}}, "ground_state": {"method": "r²SCAN", "program": "dft", "energy_above_hull_meV_per_atom": 48, "magnetic_order": "none"}, "run_times": {"this_property": ["The learned potential PET-OMat, first guess at the structure, which DFT may not use (10 atoms): 14 s on 4 vCPUs (AMD EPYC).", "The learned potential PET-OMat, screening and relaxations of candidate slabs, 3 runs (at most 112 atoms): from 26 s (1 face) to 4.6 min (13 faces) on 16 vCPUs (Intel Xeon), summing to 5.5 min.", "r²SCAN relaxation in a fixed cell, 4 runs (cell with vacuum): from 40 s (10 atoms, 64 k-points, 4 steps) to 4.5 min (40 atoms, 18 k-points, 8 steps) on 16 vCPUs (Intel Xeon), summing to 8.1 min.", "r²SCAN single point, 7 runs: from 24 s (10 atoms, 840 k-points) to 2.2 min (40 atoms, 40 k-points, cell with vacuum) on 16 vCPUs (Intel Xeon), summing to 7.5 min.", "r²SCAN single point (10 atoms, 144 k-points, cell with vacuum): 2.5 min on 4 vCPUs (Intel Xeon).", "Together these used 5.8 vCPU-hours.", "These runs were for 4 cuts of its faces together."]}}